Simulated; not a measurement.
{"material": "amorphous SiO₂/largely crystalline HfO₂ with an oxide layer of 75% B and 25% Sn", "family": "dipole layers between amorphous silica and largely crystalline hafnia", "design": {"dopant": "Sn", "codopant": "B", "share": 75}, "added_cations_1e14_per_cm2": {"B": 5.44, "Sn": 1.81}, "method": "Learned potentials made this structure. NEP89 quenched the two films, and PET-MAD relaxed them, and then, with every mass set to 25 u, melted the middle of the stack at 5000 K, held it at 3200 K for 4.5 ps, cooled it to 1400 K in 9 ps and then to 100 K, and relaxed it. r²SCAN at 500 eV (PAW, Γ point, dipole correction) then relaxed it for up to 12 steps, towards 0.12 eV/Å. Atoms tagged 0 stayed where the potentials put them, and those tagged 2 moved as one body. The undoped stacks' and crystalline oxides' values were calculated beforehand in the DFT code, with the same PAW files. A threshold shift is the vacuum step of a blank, which is the same stack with a layer of HfO₂, less this stack's.", "check_against_measurements": "This method missed its check: for six elements, differences between mean shifts were 0.32 V off, where 0.25 was allowed and predicting no change gives 0.44. That supports a large change's direction, and not its size. The other quantities are unchecked. No measured shift was compared for B. No measured shift was compared for Sn.", "limits": "There is no silicon channel, gate metal or fixed charge, and the layer was put at the interface by hand. The potentials have no explicit long-range electrostatics. PET-MAD's energies favour large dipoles more than r²SCAN's do, so it probably exaggerates differences between layers. The slab's free faces can set its gap. The melt's height is fixed by an assumed volume for each oxide, which the added thickness mostly repeats.", "note": "This is one small glass. Its step scatters from glass to glass by 0.6 to 1.2 V, depending on the layer, so only the mean of many is a prediction. A state's shares are as the DFT code divides it among the atoms, and another division would give other shares.", "zero_of_the_shifts": "The blank only adds HfO₂ to HfO₂, which should shift nothing, yet its vacuum step lies 0.26 ± 0.05 V from that of the stack with no layer, for an unknown cause. So the zero of these shifts is unsure by about that much, and those from the blank were mostly more negative than the measured ones. This layer's mean shift is negative from the blank and positive from the stack with no layer, so the calculation doesn't show which way it moves a threshold.", "threshold_shift_of_all_cells_V": {"mean": -0.013, "standard_error": 0.08, "cells": 111, "mean_from_the_stack_with_no_layer": 0.24}, "r2SCAN": {"vacuum_step_hafnia_less_silica_eV": -1.58, "slab_gap_eV": 3.271, "highest_filled_state_shares": {"Si": 0.0, "O": 0.95, "Hf": 0.05, "B": 0.0, "Sn": 0.0}, "lowest_empty_state_shares": {"Si": 0.05, "O": 0.54, "Hf": 0.01, "B": 0.01, "Sn": 0.39}, "threshold_shift_V": -0.047, "largest_force_left_eV_per_angstrom": 0.077, "dopants": {"B": {"effective_coordination_number": 2.94, "oxygen_bond_angstrom": 1.368, "share_of_its_oxygens_on_Si": 0.29, "share_of_its_oxygens_on_Hf": 0.59}, "Sn": {"effective_coordination_number": 4.33, "oxygen_bond_angstrom": 1.97, "share_of_its_oxygens_on_Si": 0.75, "share_of_its_oxygens_on_Hf": 0.12}}, "Si_O_Si_bridges": 42, "oxygens_on_one_Si": 12, "O_O_bonds": 0}, "structure_from_the_learned_potentials": {"cell_angstrom": [10.5, 10.5, 29.0], "elements": "Si Si O O Si O O Si O Si Si Si O O O O Si Si O O O O Si O O O O O Si O Si O O O O O Si O Si O Si O O O O O O O O O Si O Si Si Si Si O Si O O O O O Si Si O O O O O O Si O O O O O O Hf O O O O O Hf O O Hf O Hf O O Hf O O O Hf Hf O Hf Hf O O Hf O O O O Hf Hf O Hf Hf Hf O O O O Hf O O O O O O O Hf O Hf Hf O O Hf O O O O Hf Hf Hf O Hf O O B B O B Sn O O O O O B O B O O B O O Sn O O", "tags": "100111101110010111010010101001011010100111000111111010001110000100111010112212212112222221111121121222211212222121211112221111112122212121211122111111111111111111111", "positions_angstrom": [[5.728, 5.223, 14.846], [10.06, 7.42, 6.402], [2.42, 7.739, 7.54], [3.767, 7.959, 9.771], [8.73, 1.458, 11.842], [0.797, 3.391, 9.705], [6.011, 6.034, 9.43], [6.4, 3.985, 6.948], [5.756, 10.244, 10.885], [4.435, 1.039, 14.67], [7.192, 2.497, 14.449], [7.18, 6.887, 6.096], [9.618, 8.591, 7.454], [6.33, 8.703, 12.99], [2.889, 2.609, 8.464], [0.714, 9.606, 10.151], [1.06, 2.656, 11.164], [7.313, 5.024, 9.557], [6.654, 5.325, 6.006], [9.829, 5.876, 12.528], [2.307, 5.9, 5.745], [6.117, 7.909, 5.365], [5.274, 5.203, 10.644], [0.992, 3.598, 6.938], [4.088, 4.25, 10.123], [8.722, 7.001, 5.536], [9.476, 7.96, 11.021], [6.251, 1.048, 8.512], [8.091, 9.01, 7.818], [6.825, 4.08, 14.436], [3.432, 8.661, 8.39], [1.884, 1.271, 10.719], [1.832, 3.483, 12.346], [0.709, 1.144, 8.386], [6.597, 4.246, 10.869], [4.889, 4.062, 7.518], [8.806, 6.56, 11.465], [2.571, 5.163, 8.219], [4.986, 8.916, 5.99], [2.14, 6.765, 11.376], [1.604, 0.258, 9.428], [9.269, 10.432, 11.966], [0.806, 8.001, 5.498], [0.138, 6.085, 7.163], [6.625, 2.439, 6.367], [3.871, 8.722, 12.174], [7.802, 1.44, 10.514], [5.728, 5.558, 16.481], [10.054, 2.368, 11.74], [8.67, 5.684, 10.104], [3.584, 7.427, 11.26], [2.778, 10.134, 8.383], [10.282, 9.296, 11.457], [1.266, 2.675, 8.273], [3.678, 4.028, 8.584], [6.469, 0.862, 6.887], [4.669, 6.274, 11.68], [5.205, 9.65, 12.309], [5.874, 1.727, 15.034], [7.447, 4.266, 8.148], [7.717, 10.283, 6.831], [4.834, 8.659, 7.596], [3.55, 8.438, 5.303], [6.867, 0.309, 9.829], [1.484, 5.181, 6.993], [7.299, 7.582, 7.581], [0.296, 9.442, 17.858], [7.78, 9.548, 9.316], [7.755, 1.922, 13.05], [5.354, 0.035, 5.962], [4.73, 0.368, 13.23], [2.321, 7.546, 5.926], [2.934, 9.533, 17.73], [8.201, 9.783, 17.912], [3.704, 4.341, 23.646], [6.149, 7.836, 23.693], [7.888, 0.802, 20.075], [6.469, 6.084, 21.881], [7.586, 0.836, 22.161], [2.649, 6.014, 18.124], [3.748, 6.081, 21.685], [1.338, 7.115, 16.108], [2.614, 7.924, 19.964], [9.003, 9.583, 21.684], [7.586, 4.335, 22.167], [8.957, 7.836, 23.642], [3.703, 0.837, 23.636], [2.337, 7.833, 22.163], [6.144, 0.831, 23.686], [1.323, 4.353, 18.364], [2.657, 0.67, 19.914], [4.297, 4.751, 14.316], [9.325, 9.487, 19.618], [7.466, 6.352, 18.231], [8.95, 0.838, 23.638], [5.149, 0.834, 19.872], [1.328, 7.609, 18.166], [10.251, 6.084, 23.27], [10.367, 4.344, 19.855], [2.338, 4.335, 22.167], [5.002, 9.582, 23.265], [6.468, 2.586, 21.879], [1.223, 9.584, 21.883], [6.694, 4.486, 18.108], [3.204, 2.067, 14.605], [6.148, 4.331, 23.697], [0.05, 6.002, 18.052], [8.996, 2.589, 21.685], [5.0, 6.082, 23.273], [2.334, 0.836, 22.165], [3.747, 2.592, 21.686], [9.083, 6.163, 19.534], [7.589, 7.833, 22.166], [4.134, 2.634, 19.516], [1.218, 6.083, 21.876], [1.794, 5.842, 14.155], [5.583, 9.661, 18.032], [10.451, 7.8, 19.71], [9.379, 2.577, 19.586], [8.955, 4.341, 23.643], [3.75, 9.581, 21.68], [1.217, 2.584, 21.876], [10.449, 0.789, 19.674], [1.708, 4.61, 16.03], [2.587, 4.275, 20.049], [0.861, 0.554, 16.299], [1.447, 0.998, 18.213], [4.29, 8.141, 16.322], [10.25, 9.583, 23.272], [3.852, 6.102, 19.665], [0.899, 7.832, 23.693], [0.893, 0.836, 23.694], [4.999, 2.584, 23.272], [5.078, 4.539, 19.438], [0.898, 4.332, 23.693], [7.833, 4.235, 19.866], [3.706, 7.835, 23.635], [4.073, 9.559, 19.524], [10.248, 2.584, 23.27], [5.991, 7.663, 17.281], [2.783, 2.589, 18.067], [6.663, 0.781, 18.487], [6.473, 9.582, 21.873], [8.996, 6.086, 21.684], [8.34, 9.27, 16.606], [8.407, 2.752, 16.741], [5.741, 2.554, 18.081], [6.602, 7.364, 13.131], [2.578, 3.849, 14.168], [0.644, 8.883, 12.79], [4.022, 10.472, 15.81], [7.363, 8.498, 16.129], [8.286, 4.072, 16.949], [7.997, 7.932, 20.127], [0.046, 10.048, 16.572], [0.277, 2.661, 18.027], [1.583, 5.928, 15.568], [9.462, 9.58, 15.884], [8.33, 1.95, 17.87], [3.788, 9.372, 16.58], [5.068, 7.581, 19.166], [6.131, 6.659, 14.193], [0.905, 6.964, 12.83], [8.382, 2.175, 15.513], [7.389, 6.751, 12.192]]}, "structure_after_r2SCAN": {"cell_angstrom": [10.5, 10.5, 29.0], "elements": "Si Si O O Si O O Si O Si Si Si O O O O Si Si O O O O Si O O O O O Si O Si O O O O O Si O Si O Si O O O O O O O O O Si O Si Si Si Si O Si O O O O O Si Si O O O O O O Si O O O O O O Hf O O O O O Hf O O Hf O Hf O O Hf O O O Hf Hf O Hf Hf O O Hf O O O O Hf Hf O Hf Hf Hf O O O O Hf O O O O O O O Hf O Hf Hf O O Hf O O O O Hf Hf Hf O Hf O O B B O B Sn O O O O O B O B O O B O O Sn O O", "tags": "100111101110010111010010101001011010100111000111111010001110000100111010112212212112222221111121121222211212222121211112221111112122212121211122111111111111111111111", "positions_angstrom": [[6.018, 5.092, 14.755], [10.06, 7.42, 6.402], [2.42, 7.739, 7.54], [3.804, 7.958, 9.757], [8.835, 1.389, 11.76], [0.825, 3.387, 9.713], [6.042, 6.039, 9.422], [6.4, 3.985, 6.948], [5.84, 10.212, 10.858], [4.634, 0.976, 14.613], [7.383, 2.373, 14.358], [7.18, 6.887, 6.096], [9.618, 8.591, 7.454], [6.357, 8.653, 13.012], [2.889, 2.609, 8.464], [0.795, 9.567, 10.131], [1.135, 2.625, 11.146], [7.334, 5.018, 9.554], [6.654, 5.325, 6.006], [9.891, 5.829, 12.483], [2.307, 5.9, 5.745], [6.117, 7.909, 5.365], [5.298, 5.211, 10.631], [0.992, 3.598, 6.938], [4.103, 4.266, 10.115], [8.722, 7.001, 5.536], [9.586, 7.903, 10.94], [6.251, 1.048, 8.512], [8.091, 9.01, 7.818], [7.136, 3.975, 14.352], [3.432, 8.661, 8.39], [1.942, 1.25, 10.687], [1.966, 3.414, 12.306], [0.709, 1.144, 8.386], [6.616, 4.25, 10.864], [4.889, 4.062, 7.518], [8.893, 6.528, 11.402], [2.571, 5.163, 8.219], [4.986, 8.916, 5.99], [2.191, 6.753, 11.331], [1.623, 0.252, 9.408], [9.362, 10.366, 11.908], [0.806, 8.001, 5.498], [0.138, 6.085, 7.163], [6.625, 2.439, 6.367], [3.922, 8.73, 12.155], [7.928, 1.412, 10.419], [6.133, 5.371, 16.395], [10.143, 2.324, 11.739], [8.721, 5.638, 10.058], [3.631, 7.434, 11.246], [2.778, 10.134, 8.383], [10.376, 9.224, 11.427], [1.266, 2.675, 8.273], [3.678, 4.028, 8.584], [6.469, 0.862, 6.887], [4.718, 6.284, 11.678], [5.286, 9.618, 12.271], [6.042, 1.7, 14.977], [7.447, 4.266, 8.148], [7.717, 10.283, 6.831], [4.834, 8.659, 7.596], [3.55, 8.438, 5.303], [6.92, 0.306, 9.802], [1.484, 5.181, 6.993], [7.299, 7.582, 7.581], [0.833, 9.182, 17.675], [7.812, 9.53, 9.312], [7.809, 1.8, 12.927], [5.354, 0.035, 5.962], [4.873, 0.391, 13.136], [2.321, 7.546, 5.926], [3.464, 9.274, 17.614], [8.756, 9.502, 17.705], [4.377, 4.097, 23.45], [6.823, 7.592, 23.498], [8.531, 0.549, 19.869], [7.142, 5.84, 21.686], [8.259, 0.592, 21.966], [3.246, 5.806, 17.942], [4.422, 5.837, 21.49], [1.838, 7.027, 15.99], [3.262, 7.681, 19.804], [9.676, 9.339, 21.489], [8.26, 4.091, 21.972], [9.63, 7.592, 23.446], [4.376, 0.593, 23.441], [3.011, 7.589, 21.967], [6.818, 0.587, 23.491], [1.929, 4.137, 18.192], [3.299, 0.447, 19.722], [4.592, 4.614, 14.2], [9.926, 9.253, 19.411], [8.079, 6.147, 17.991], [9.624, 0.594, 23.442], [5.793, 0.598, 19.702], [1.936, 7.412, 18.05], [10.924, 5.84, 23.075], [11.005, 4.093, 19.677], [3.011, 4.091, 21.972], [5.676, 9.338, 23.069], [7.141, 2.342, 21.683], [1.896, 9.34, 21.688], [7.282, 4.311, 17.924], [3.372, 1.972, 14.616], [6.821, 4.087, 23.501], [0.651, 5.789, 17.904], [9.67, 2.345, 21.489], [5.673, 5.838, 23.077], [3.008, 0.592, 21.97], [4.421, 2.348, 21.491], [9.694, 5.934, 19.341], [8.262, 7.589, 21.971], [4.773, 2.404, 19.324], [1.892, 5.839, 21.68], [1.99, 5.716, 14.027], [6.133, 9.473, 17.804], [11.08, 7.581, 19.579], [10.011, 2.337, 19.37], [9.628, 4.097, 23.447], [4.424, 9.337, 21.485], [1.891, 2.34, 21.68], [11.087, 0.557, 19.467], [2.134, 4.515, 15.914], [3.239, 4.045, 19.852], [1.454, 0.28, 16.124], [2.071, 0.774, 18.019], [4.829, 7.982, 16.134], [10.923, 9.339, 23.076], [4.478, 5.872, 19.464], [1.573, 7.588, 23.497], [1.567, 0.592, 23.499], [5.673, 2.34, 23.076], [5.716, 4.314, 19.276], [1.571, 4.088, 23.498], [8.471, 4.025, 19.654], [4.38, 7.591, 23.44], [4.696, 9.336, 19.349], [10.922, 2.34, 23.074], [6.546, 7.476, 17.058], [3.422, 2.352, 17.878], [7.272, 0.544, 18.298], [7.147, 9.338, 21.678], [9.67, 5.842, 21.489], [8.904, 9.028, 16.386], [8.874, 2.48, 16.544], [6.386, 2.334, 17.92], [6.719, 7.333, 13.086], [2.845, 3.743, 14.059], [0.717, 8.79, 12.767], [4.354, 10.314, 15.688], [7.919, 8.288, 15.872], [8.838, 3.803, 16.76], [8.618, 7.695, 19.92], [0.619, 9.79, 16.394], [0.907, 2.438, 17.82], [1.968, 5.829, 15.451], [10.036, 9.346, 15.688], [8.97, 1.667, 17.656], [4.264, 9.171, 16.42], [5.688, 7.363, 18.958], [6.382, 6.556, 14.154], [0.987, 6.872, 12.813], [8.597, 1.912, 15.338], [7.471, 6.796, 12.079]]}, "run_times": ["melt and quench of 2 cells with the learned potential PET-MAD, 64 runs (165 atoms): 3,891 to 7,274 s each on 4 vCPUs (AMD EPYC).", "r²SCAN relaxation, 127 runs (165 atoms): 132 to 909 s each on 16 vCPUs (AMD EPYC, Intel Xeon).", "HSE06 single point, 4 runs (165 atoms): 714 to 772 s each on 16 vCPUs (Intel Xeon)."]}